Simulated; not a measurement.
{"formula": "Y6TeO12", "space_group": "R-3", "property": "point defect", "of": {"defect": "interstitial H"}, "method": {"name": "DD-RSH-CAM supercell at one k-point, with the atoms held where r²SCAN left them after a search in PBEsol, and corrected for its size", "program": "VASP 6.6.1, with our DFT code for the band gap and the permittivities, and pydefect 0.10.1 for the correction", "known_error": "This sort of defect wasn't checked systematically, but donors' levels deeper than 0.1 eV were 0.4 eV from measured ones on average, and anion vacancies' 0.2 eV."}, "notes": ["Charges from +1 to −1 were calculated, in a supercell of 76 atoms whose images lie 9.8 Å apart. There, at one mean-value k-point, away from Γ, VASP relaxed twelve defect structures with PBEsol, and then, with r²SCAN, the best at each charge that the defect held. A relaxation stops, often at its first step in the second functional, once it is predicted to gain under 4 meV more in the first or 8 meV in the second, and that gain is counted. One that runs out of steps may have up to 50 meV left. The size correction (after Kumagai and Oba) uses a static permittivity of 13.5 to 14.3 by axis.", "VASP then ran DD-RSH-CAM on three of the defect's structures and on the perfect cell, with the atoms held. Those are the states that were stable in r²SCAN or might become so, and the hybrid hasn't tested any other charge. The valence-band top is the perfect cell's highest level, moved by r²SCAN's step from its k-point to the true top, and the gap of 6.3 eV is DD-RSH-CAM's by our DFT code. These values leave out spin–orbit coupling, which hardly changes the ground state's gap. DD-RSH-CAM's share of exact exchange falls from 100% at short range to 26% at long range, which is the inverse of the crystal's electronic permittivity, and is half way between at 0.3 Å.", "Only its likeliest places were calculated, so a lower one may have been missed. Only the nearest neighbours are listed, so longer bonds may be left out.", "In our tests on nine oxides of Zn, Cd or main-group metals, DD-RSH-CAM's gap was always wider than the measured one, by 0.7 eV on average. So this gap may be too wide, and levels may lie nearer one edge or both than is given.", "The remaining notes are on the crystal's structure and ground state.", "The gap in r²SCAN is typically 20 to 30% too narrow, by our tests."], "caution": "Some of these results are doubtful; see the notes after them.", "values": {"host_band_gap_eV": 6.27, "stable_charges": null, "transition_levels": [{"charges": "+1/-1", "above_valence_band_eV": null, "below_conduction_band_eV": null}]}, "structure": {"cell": {"a": 9.784, "c": 9.333}, "sites": [["Y", "18f", 0.0415, 0.2532, 0.6441], ["Te", "3a", 0, 0, 0], ["O", "18f", 0.0318, 0.2241, 0.4011], ["O", "18f", 0.0408, 0.185, 0.8888]], "relaxed_in": "r²SCAN", "starting_structure": "a calculated one from the Materials Project"}, "ground_state": {"method": "r²SCAN", "program": "our DFT code", "energy_above_hull_meV_per_atom": 0, "magnetic_order": "none"}, "notes_on_the_results": {"notes": ["As the Fermi level rises through the gap, the defect's charge seems to go from +1 to −1. (+1/−1) isn't settled: at a charge of 0, the search for a trapped electron found only one that has at most a quarter of its orbital on any one atom, and whose depth this method can't give. Such a carrier can still be a small polaron that one atom shares with its neighbours. By r²SCAN or r²SCAN+rVV10, with the self-interaction taken out, most that we examined had over two thirds of their orbital on seven atoms. Whatever that state's energy, the charges +1 and −1 cross 4.58 eV above the valence-band top and 1.69 eV below the conduction-band bottom, so the donor level is at least that deep. The charge of −1 may not be stable at all, since the state at a charge of 0 may lie lower.", "Counting from the valence-band top, the study from r²SCAN's energies, in HSE06's gap of 4.7 eV, has (+1/−1) unsettled at 3.47 eV.", "At a charge of +1, it has 1 O at 1.00 Å. At a charge of −1, it has 1 O at 0.99 Å.", "At a charge of −1, DD-RSH-CAM leaves a force of 0.7 eV/Å, net of any in the perfect cell, on an atom, so that state might gain up to some tenths of an eV by relaxing.", "In r²SCAN the lowest state at a charge of −1 came from the proton's own structure, and lies 0.02 eV below the best from the other starting structures. From +1 to that state the H stays bonded to O, and one Te–O bond lengthens from 1.96 to 2.31 Å."]}, "run_times": {"this_property": ["Our DFT code, r²SCAN DFPT permittivity and Born charges with their ground state (19 atoms, 54 k-points, further k-points of its own for the field's response): 3 s on one H100 GPU.", "Our DFT code, RPA@r²SCAN dielectric matrix at one q-point with its ground state (19 atoms, 4 k-points, 1,076 empty bands, 150 eV screening cutoff): 23 s on 16 vCPUs (AMD EPYC).", "Our DFT code, DD-RSH-CAM single point (19 atoms, 3×3×3 k-mesh): 29 s on 16 vCPUs (AMD EPYC).", "Our DFT code, DD-RSH-CAM's screened stand-in single point with band energies (19 atoms, 3×3×3 k-mesh, bands at 1 k-point): 32 s on 16 vCPUs (AMD EPYC).", "Our DFT code, r²SCAN single point (19 atoms, 54 k-points): 10 s on 4 vCPUs (AMD EPYC).", "Our DFT code, HSE06 single point with band energies (19 atoms, 3×3×3 k-mesh, bands at 1 k-point): 40 s on 16 vCPUs (AMD EPYC).", "Our DFT code, r²SCAN single point with band energies (19 atoms, 100 k-points, bands at 4 k-points): 16 s on 4 vCPUs (AMD EPYC).", "Our DFT code, r²SCAN DFPT Γ-point phonons, permittivity and Born charges with their ground state (19 atoms, 54 k-points, further k-points of its own for the field's response): 41 s on 16 vCPUs (AMD EPYC).", "pydefect, finite-size charge corrections, 24 runs: 2 to 4 s each on 4 vCPUs (AMD EPYC), summing to 66 s.", "Its runs, timed or not, include those on the perfect crystal, and the semilocal search for the defect's structures."]}}